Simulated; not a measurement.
{"formula": "CaZrO3", "space_group": "Pnma", "property": "spin–orbit splittings at the band edges", "method": {"name": "r²SCAN with spin–orbit coupling", "program": "dft", "known_error": "In our tests on 11 semiconductors with no atom heavier than tellurium, r²SCAN's split-off energies were typically 5% under the measured ones (in Carrier and Wei, arXiv:cond-mat/0403409), while its gaps are usually too narrow, and its spin splittings have had only one test against measurement (Sakano et al., arXiv:1205.3005)."}, "notes": ["The bands, and so the gap, were made self-consistent with spin–orbit coupling, with no atom moved.", "The crystal has an inversion, which with time reversal keeps every level twofold, so no band's spins are split.", "The remaining notes are on the crystal's structure and ground state.", "A crystal with this formula and space group has been made, but this one began from another, predicted structure, and needn't have the same arrangement of atoms.", "The gap in r²SCAN is typically 20 to 30% too narrow, by our tests."], "caution": "The crystal's structure or ground state is in some doubt; see the notes after the results.", "structure": {"cell": {"a": 5.883, "b": 3.258, "c": 12.562}, "sites": [["Ca", "4c", 0.1551, 0.25, 0.204], ["Zr", "4c", 0.2581, 0.25, 0.9523], ["O", "4c", 0.0226, 0.25, 0.4089], ["O", "4c", 0.1565, 0.25, 0.7975], ["O", "4c", 0.3666, 0.25, 0.5483]], "relaxed_in": "r²SCAN", "starting_structure": "a calculated one from the Alexandria database"}, "values": {"r²SCAN_gap_without_the_coupling_eV": 4.14, "r²SCAN_gap_with_the_coupling_eV": 4.13, "valence_top_at": "Γ", "conduction_bottom_at": "Γ", "valence_spin_splitting_meV": 0, "valence_spin_splitting_coefficient_α_eV_Å": 0, "conduction_spin_splitting_meV": 0, "conduction_spin_splitting_coefficient_α_eV_Å": 0}, "ground_state": {"method": "r²SCAN", "program": "dft", "energy_above_hull_meV_per_atom": 59, "magnetic_order": "none"}, "notes_on_the_results": {"notes": ["Without the coupling, neither edge is a threefold level that lies clear of the other bands, so no split-off energy is given.", "The remaining notes are on the crystal's structure and ground state.", "The crystal lies 59 meV per atom above another structure of this formula, a measured one (COD 1532747) in space group Pnma too but with its atoms arranged differently."]}, "run_times": {"this_property": ["r²SCAN+SOC single point with band energies (20 atoms, 40 k-points, with a search for the band edges over many further k-points): 21 s on 16 vCPUs (AMD EPYC)."]}}